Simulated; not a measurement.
{"formula": "Mg4CuGa5", "space_group": "I4", "property": "electric field gradients and quadrupole couplings", "method": {"name": "r²SCAN", "program": "dft", "known_error": "In our tests on 74 crystals, 83 quadrupole couplings of various elements lay typically 10% from the measured ones, and within 25% four times in five, though small ones can be far off."}, "notes": ["The gradients are for atoms at rest. Vzz is the tensor's principal value of largest size. A coupling is the size of eQVzz/h, for the isotope's tabulated quadrupole moment Q (Stone, IAEA, INDC(NDS)-0833, 2021). A site's number counts its element's sites in the structure's order."], "caution": "Some of these results are doubtful; see the notes after them.", "structure": {"cell": {"a": 8.018, "c": 5.96}, "sites": [["Mg", "8c", 0.0485, 0.3083, 0], ["Cu", "2a", 0, 0, 0.1846], ["Ga", "2a", 0, 0, 0.7865], ["Ga", "8c", 0.0686, 0.2223, 0.4764]], "relaxed_in": "r²SCAN", "starting_structure": "a calculated one from the Alexandria database"}, "values": {"sites": {"Mg": {"Vzz_1e21_V_per_m2": -1.04, "asymmetry": 0.96, "isotope": "25Mg", "quadrupole_coupling_size_MHz": 5.03, "highest_NQR_line_MHz": 1.34}, "Cu": {"Vzz_1e21_V_per_m2": -3.58, "asymmetry": 0.0, "Vzz_axis": "along c (towards a neighbouring Ga)", "isotope": "63Cu", "quadrupole_coupling_size_MHz": 19.0, "highest_NQR_line_MHz": 9.52}, "Ga1": {"Vzz_1e21_V_per_m2": -6.75, "asymmetry": 0.0, "isotope": "69Ga", "quadrupole_coupling_size_MHz": 27.9, "highest_NQR_line_MHz": 14.0}, "Ga2": {"Vzz_1e21_V_per_m2": -4.2, "asymmetry": 0.37, "isotope": "69Ga", "quadrupole_coupling_size_MHz": 17.4, "highest_NQR_line_MHz": 8.88}}}, "ground_state": {"method": "r²SCAN", "program": "dft", "energy_above_hull_meV_per_atom": 100, "magnetic_order": "none"}, "notes_on_the_results": {"notes": ["By Löwdin's projections, Cu's d orbitals hold 9.74 electrons, and dxy + dx²−y² − (dxz + dyz)/2 − dz² is +0.03, with z along the axis of Vzz. These counts move charge from anions to cations, so they compare only between sites with like neighbours, and to about 0.03 electron. A positive imbalance makes Vzz more positive, but uneven p orbitals, which aren't counted, often outweigh it.", "At Mg, Ga1 and Ga2, a coarser mesh of k-points may change the gradient by up to a quarter, or by 0.04 × 10²¹ V/m² where it is small.", "Where the asymmetry is near 1, Vzz's sign and axis say little."]}, "run_times": {"this_property": ["r²SCAN single point with electric field gradients, 2 runs (10 atoms): 18 s (1,215 k-points) and 55 s (2,592 k-points) on 16 vCPUs (Intel Xeon).", "r²SCAN single point (10 atoms, 500 k-points): 50 s on 4 vCPUs (Intel Xeon).", "Together these used 23 vCPU-minutes."]}}